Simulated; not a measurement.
{"formula": "Ga3AlP4", "space_group": "P-43m", "property": "a dopant's or impurity's charge states, levels and formation energy", "of": {"defect": "interstitial Ta"}, "series": ["Guests between the atoms in Ga3AlP4 (P-43m)", "Ta between the atoms in different crystals"], "results": {"r²SCAN": {"method": {"name": "r²SCAN supercell at one k-point, searched from several starting structures in PBEsol, corrected for its size, and set against HSE06's band edges, with the energies of the states that are stable or nearly so from a larger supercell of 96 atoms", "program": "VASP 6.6.1 for the supercells and the alignment of the band edges, and our DFT code for the host's permittivities, gap in HSE06 and competing phases, with our own scripts for the search, the relaxations and the size correction", "known_error": "As it's run here, against 10 measured levels of interstitials (all in Si or Ge), this method was 0.08 eV off on average, or 7% of the gap (18% at worst), where guessing mid-gap is 27% off. Any that it didn't find in the gap (2) count as at its edge. That passed our mark. As it's run here, against 33 measured levels of 4d and 5d metals on a site (21 in Si or Ge), this method was 0.18 eV off on average, or 14% of the gap (35% at worst), and mostly too high, where guessing mid-gap is 26% off. Any that it didn't find in the gap (5) count as at its edge. That passed our mark. The tests of the method as it's run here weren't blind: the calculation, and our rules for which values count, were refined after results on those cases had been seen, though nothing was fitted to them. Formation energies were checked only for 8 interstitial 3d metals in Si, and were 0.43 eV (16%) from measured ones on average, and mostly too low.", "formation_energies": "They are VASP's, all lowered by 0.04 eV, which is our DFT code's difference from it on single points at a charge of +1, each with its own elements. That is because VASP's PAW files here are lighter."}, "values": {"host_band_gap_in_HSE06_eV": 2.29, "stable_charges": [4, 2, 1, 0, -1], "further_charges_may_be_stable": true, "transition_levels": [{"charges": "+4/+2", "above_valence_band_eV": 0.01, "below_conduction_band_eV": 2.28}, {"charges": "+2/+1", "above_valence_band_eV": 0.99, "below_conduction_band_eV": 1.29}, {"charges": "+1/0", "above_valence_band_eV": 1.46, "below_conduction_band_eV": 0.83}, {"charges": "0/-1", "above_valence_band_eV": 1.99, "below_conduction_band_eV": 0.3}], "formation_energy_with_fermi_level_at_valence_band_top_eV": {"+5": 3.18, "+4": 2.84, "+3": 2.91, "+2": 2.85, "+1": 3.85, "0": 5.3, "-1": 7.29}, "formation_energy_with_fermi_level_in_mid_gap_eV": 4.99, "growth_for_these_energies": {"favours_the_defect": "most", "chemical_potentials_from_elements_at_0_K_eV": {"Ta": -1.0}, "in_equilibrium_with": ["elemental Ga", "solid GaP from the Materials Project", "solid TaP from the Materials Project"]}, "unpaired_electrons": {"+4": 1, "+2": 3, "+1": 2, "0": 1, "-1": 0}, "capture_of_a_carrier": {"charge_before": 2, "captures": "electron", "zero_phonon_line_eV": 1.29, "relaxation_energy_eV": 0.14, "mean_phonon_energy_meV": 29, "huang_rhys_factor": 4.9, "classical_barrier_to_nonradiative_capture_eV": 2.33, "emission_peak_if_radiative_eV": 1.15, "emission_width_at_300_K_eV": 0.21}}, "bader_charges": {"method": "Bader's partition of r²SCAN's density in our DFT code, on VASP's structures and spins, in units of e. They are usually much smaller than formal charges.", "by_the_cell's_charge": {"+4": {"guest": 1.49, "nearest_neighbours": [{"element": "Ga", "count": 1, "mean_charge": 0.89, "in_the_perfect_crystal": 0.92}, {"element": "P", "count": 4, "mean_charge": -1.2, "in_the_perfect_crystal": -1.24}]}, "+2": {"guest": 1.13, "nearest_neighbours": [{"element": "Ga", "count": 3, "mean_charge": 0.81, "in_the_perfect_crystal": 0.92}, {"element": "Al", "count": 1, "mean_charge": 2.21, "in_the_perfect_crystal": 2.21}, {"element": "P", "count": 6, "mean_charge": -1.25, "in_the_perfect_crystal": -1.24}]}, "+1": {"guest": 1.0, "nearest_neighbours": [{"element": "Ga", "count": 3, "mean_charge": 0.78, "in_the_perfect_crystal": 0.92}, {"element": "Al", "count": 1, "mean_charge": 2.21, "in_the_perfect_crystal": 2.21}, {"element": "P", "count": 6, "mean_charge": -1.28, "in_the_perfect_crystal": -1.24}]}, "0": {"guest": 0.84, "nearest_neighbours": [{"element": "Ga", "count": 3, "mean_charge": 0.75, "in_the_perfect_crystal": 0.92}, {"element": "Al", "count": 1, "mean_charge": 2.22, "in_the_perfect_crystal": 2.21}, {"element": "P", "count": 6, "mean_charge": -1.3, "in_the_perfect_crystal": -1.24}]}, "−1": {"guest": 0.71, "nearest_neighbours": [{"element": "Ga", "count": 3, "mean_charge": 0.71, "in_the_perfect_crystal": 0.92}, {"element": "Al", "count": 1, "mean_charge": 2.23, "in_the_perfect_crystal": 2.21}, {"element": "P", "count": 6, "mean_charge": -1.33, "in_the_perfect_crystal": -1.24}]}}}, "second_code": {"method": "Our DFT code repeated the stable states in r²SCAN as single points on VASP's structures and spins, with its own PAW files and its own energies of the elements. It then searched each for a lower electronic state, with the spin free and the atoms held. The structures, the band edges, any change in a larger supercell and any hydrogen-like estimate are taken from the first calculation, so those aren't checked.", "levels_above_valence_band": {"(+4/+2)": {"VASP_eV": 0.01, "dft_eV": 0.02, "difference_as_percent_of_the_gap": 0.5}, "(+2/+1)": {"VASP_eV": 0.99, "dft_eV": 0.99, "difference_as_percent_of_the_gap": 0.0}, "(+1/0)": {"VASP_eV": 1.46, "dft_eV": 1.46, "difference_as_percent_of_the_gap": -0.1}, "(0/−1)": {"VASP_eV": 1.99, "dft_eV": 1.98, "difference_as_percent_of_the_gap": -0.2}}, "formation_energy_from_the_elements_in_mid_gap": {"VASP_eV": 4.03, "dft_eV": 3.99, "difference_as_percent": -1.0}, "search_by_charge": {"+4": "It found no state more than 0.05 eV lower.", "+2": "It found no state more than 0.05 eV lower.", "+1": "It found no state more than 0.05 eV lower.", "0": "It found no state more than 0.05 eV lower.", "−1": "It found no state more than 0.05 eV lower."}}, "g0w0": {"method": "Our DFT code ran G₀W₀ from r²SCAN, without spin–orbit coupling, on the host's own cell, with a k-mesh of 3×3×3, and on the defect's closed shells, with the supercell's 48 sites and one k-point. A closed shell's quasiparticle gives the level with the atoms held, and our own code corrects that for the cell's size, taking its charge as a point. VASP's energy of the relaxation that follows is added where an electron leaves, and subtracted where one arrives. A level that takes several electrons at once is the mean of its steps. These levels weren't converged in the cell's size or checked against measurements, and a d or f level can depend strongly on the functional from which G₀W₀ starts.", "host's_gap_eV": 2.5, "levels": {"(0/−1)": {"r²SCAN's_level_as_percent_of_HSE06's_gap": 87, "G₀W₀'s_level_above_its_valence_band_eV": 2.13, "as_percent_of_its_gap": 86, "steps": [{"from_charge": -1, "to_charge": 0, "G₀W₀'s_level_with_the_atoms_held_eV": 2.01, "r²SCAN's_relaxation_energy_eV": 0.15, "change_in_a_larger_supercell_eV": -0.02}]}}}}, "HSE06": {"method": {"name": "HSE06 supercell at one k-point, with the atoms relaxed from where r²SCAN left them after a search in PBEsol, and corrected for its size, with r²SCAN's changes of energy in a larger supercell of 96 atoms", "program": "Our DFT code, after the semilocal runs in VASP 6.6.1, with our own scripts for the search, the relaxations and the size correction", "known_error": "As it's run here, against 9 measured levels of interstitials (all in Si or Ge), this method was 0.13 eV off on average, or 12% of the gap (28% at worst), where guessing mid-gap is 26% off. Any that it didn't find in the gap (2) count as at its edge. That missed our pass mark, since it lacked over a fifth of the levels. It gave no value for 1 more. As it's run here, against 33 measured levels of 4d and 5d metals on a site (21 in Si or Ge), this method was 0.12 eV off on average, or 10% of the gap (32% at worst), and mostly too high, where guessing mid-gap is 26% off. Any that it didn't find in the gap (6) count as at its edge. That passed our mark. The tests of the method as it's run here weren't blind: the calculation, and our rules for which values count, were refined after results on those cases had been seen, though nothing was fitted to them."}, "values": {"host_band_gap_eV": 2.29, "stable_charges": [2, 1, 0, -1], "transition_levels": [{"charges": "+2/+1", "above_valence_band_eV": 1.04, "below_conduction_band_eV": 1.25}, {"charges": "+1/0", "above_valence_band_eV": 1.54, "below_conduction_band_eV": 0.75}, {"charges": "0/-1", "above_valence_band_eV": 2.05, "below_conduction_band_eV": 0.23}], "capture_of_a_carrier": {"charge_before": 2, "captures": "electron", "zero_phonon_line_eV": 1.25, "relaxation_energy_eV": 0.16, "mean_phonon_energy_meV": 30, "huang_rhys_factor": 5.1, "classical_barrier_to_nonradiative_capture_eV": 1.92, "emission_peak_if_radiative_eV": 1.09, "emission_width_at_300_K_eV": 0.22}}}, "DD-RSH-CAM": {"method": {"name": "DD-RSH-CAM supercell at one k-point, with the atoms relaxed from where r²SCAN left them after a search in PBEsol, and corrected for its size, with r²SCAN's changes of energy in a larger supercell of 96 atoms", "program": "Our DFT code, after the semilocal runs in VASP 6.6.1, with our own scripts for the search, the relaxations and the size correction", "known_error": "As it's run here, against 9 measured levels of interstitials (all in Si or Ge), this method was 0.23 eV off on average, or 20% of the gap (54% at worst), and mostly too high, where guessing mid-gap is 26% off. Any that it didn't find in the gap (2) count as at its edge. That missed our pass mark, since it lacked over a fifth of the levels. It gave no value for 1 more. As it's run here, against 31 measured levels of 4d and 5d metals on a site (21 in Si or Ge), this method was 0.17 eV off on average, or 13% of the gap (32% at worst), and mostly too high, where guessing mid-gap is 25% off. Any that it didn't find in the gap (6) count as at its edge. That passed our mark. It gave no value for 2 more. The tests of the method as it's run here weren't blind: the calculation, and our rules for which values count, were refined after results on those cases had been seen, though nothing was fitted to them."}, "values": {"host_band_gap_eV": 2.37, "stable_charges": [4, 2, 1, 0, -1], "further_charges_may_be_stable": true, "transition_levels": [{"charges": "+4/+2", "above_valence_band_eV": 0.01, "below_conduction_band_eV": 2.36}, {"charges": "+2/+1", "above_valence_band_eV": 1.13, "below_conduction_band_eV": 1.25}, {"charges": "+1/0", "above_valence_band_eV": 1.6, "below_conduction_band_eV": 0.77}, {"charges": "0/-1", "above_valence_band_eV": 2.12, "below_conduction_band_eV": 0.25}], "capture_of_a_carrier": {"charge_before": 2, "captures": "electron", "zero_phonon_line_eV": 1.25, "relaxation_energy_eV": 0.15, "mean_phonon_energy_meV": 30, "huang_rhys_factor": 4.9, "classical_barrier_to_nonradiative_capture_eV": 2.04, "emission_peak_if_radiative_eV": 1.1, "emission_width_at_300_K_eV": 0.22}}}}, "agreement": "The functionals r²SCAN, HSE06 and DD-RSH-CAM agree that this defect can turn positive (a donor level) or negative (an acceptor level), but not on its charges: in r²SCAN and DD-RSH-CAM it is stable at a charge of +4, +2, +1, 0 and −1; in HSE06 at +2, +1, 0 and −1. A level counts here however deep it is, and needn't dope the crystal. Further charges may be stable in r²SCAN and DD-RSH-CAM. Of the levels that can be compared, (+2/+1) differs most: r²SCAN, HSE06 and DD-RSH-CAM put it 43%, 45% and 48% of the way up their gaps, and differ by 5% of the gap. These results aren't independent: the hybrids start from r²SCAN's structures and spins, or from each other's, and try no other charge, and r²SCAN takes HSE06's band edges.", "formation_energy_from_the_elements_in_mid_gap": {"about": "The guest comes from its element at 0 K, and any atom that it replaces returns to its own, so no compound limits their chemical potentials. The Fermi level is in the middle of HSE06's gap, and each method has its own lowest charge there. The elements have r²SCAN's structures and magnetic orders in each method, but for weak moments and moves worth under 0.05 eV, and any change that r²SCAN found in a larger supercell is added in each. Unless it's noted otherwise, the r²SCAN and rev-vdW-DF2 values are VASP's, shifted by our DFT code's difference from it on single points in r²SCAN. The HSE06 value comes from the same code and supercells as its levels, with no dispersion forces. The rev-vdW-DF2 value comes from single points in VASP on r²SCAN's structures and spins, at each charge within 0.5 eV of the lowest in r²SCAN. HSE06's and rev-vdW-DF2's formation energies haven't been checked against measurements. HSE06's value rests on elemental Ta, and a hybrid is poorly suited to a metal with partly filled d bands.", "r²SCAN": {"program": "VASP, shifted towards our DFT code", "charge": 1, "energy_eV": 3.99}, "HSE06": {"program": "our DFT code", "charge": 1, "energy_eV": 3.93, "by_charge_with_fermi_level_at_valence_band_top_eV": {"+2": 1.75, "+1": 2.79, "0": 4.33, "−1": 6.38}}, "rev-vdW-DF2": {"program": "VASP, shifted towards our DFT code", "charge": 1, "energy_eV": 4.08}, "agreement": {"on_the_sign": "they agree", "spread_eV": 0.15, "spread_as_percent_of_the_mean_size": 4}}, "explaining_quantities": {"about": "These are for the first supercell, and the charges that came out stable, except those whose energy is only an estimate. Each functional relaxes from the last one's structure, and stops once it's predicted to gain under 8 meV more (16 in r²SCAN, after its first step), so distances may be a few hundredths of an Å off its own minimum, or still the last one's. One k-point can split bonds that should be equal, by as much as 6% for a soft centre in a narrow gap, and so a splitting of that size doesn't show a real distortion. A guest's move off its site may be false too. Orbitals are Kohn–Sham ones at the supercell's one k-point, which misses the band edges, and count from that functional's own valence-band top with no correction for the cell's charge, so they aren't transition levels. The nearest atoms needn't all be bonded.", "host_band_edges_on_r²SCAN's_structure_with_the_mean_potentials_aligned": {"r²SCAN": {"valence_band_top_eV": 0.0, "conduction_band_bottom_eV": 1.89}, "HSE06": {"valence_band_top_eV": -0.26, "conduction_band_bottom_eV": 2.03}}, "host_static_permittivity_in_r²SCAN_principal_values": [10.9, 10.9, 10.9], "r²SCAN": {"moments_and_shares": "within VASP's atomic spheres", "by_charge": {"+4": {"nearest_atoms_Å": {"P": [2.38, 2.38, 2.39, 2.4], "Ga": [2.9, 2.92, 2.94, 2.95], "Al": [2.93, 2.94]}, "largest_move_of_a_host_atom_Å": 0.23, "the_cell's_moment_μB": 1, "moment_on_the_guest_μB": 0.35, "highest_filled_orbital": {"eV": 0.53, "percent_on_the_guest": 48}, "lowest_empty_orbital": {"eV": 0.8, "percent_on_the_guest": 49}}, "+2": {"nearest_atoms_Å": {"Ga": [2.59, 2.6, 2.6], "Al": [2.63], "P": [2.7, 2.71, 2.71, 2.75, 2.75, 2.75]}, "largest_move_of_a_host_atom_Å": 0.26, "the_cell's_moment_μB": 3, "moment_on_the_guest_μB": 1.4, "highest_filled_orbital": {"eV": 0.34, "percent_on_the_guest": 56}, "lowest_empty_orbital": {"eV": 1.23, "percent_on_the_guest": 47}}, "+1": {"nearest_atoms_Å": {"Ga": [2.55, 2.55, 2.61], "Al": [2.63], "P": [2.7, 2.72, 2.72, 2.74, 2.74, 2.8]}, "largest_move_of_a_host_atom_Å": 0.25, "the_cell's_moment_μB": 2, "moment_on_the_guest_μB": 0.96, "highest_filled_orbital": {"eV": 0.93, "percent_on_the_guest": 49}, "lowest_empty_orbital": {"eV": 1.42, "percent_on_the_guest": 51}}, "0": {"nearest_atoms_Å": {"Ga": [2.53, 2.54, 2.55], "Al": [2.61], "P": [2.71, 2.71, 2.75, 2.75, 2.77, 2.79]}, "largest_move_of_a_host_atom_Å": 0.21, "the_cell's_moment_μB": 1, "moment_on_the_guest_μB": 0.5, "highest_filled_orbital": {"eV": 1.15, "percent_on_the_guest": 55}, "lowest_empty_orbital": {"eV": 1.78, "percent_on_the_guest": 54}}, "-1": {"nearest_atoms_Å": {"Ga": [2.51, 2.51, 2.52], "Al": [2.61], "P": [2.73, 2.75, 2.76, 2.76, 2.76, 2.77]}, "largest_move_of_a_host_atom_Å": 0.18, "the_cell's_moment_μB": 0, "highest_filled_orbital": {"eV": 1.44, "percent_on_the_guest": 55}, "lowest_empty_orbital": {"eV": 2.33, "percent_on_the_guest": 22}}}}, "HSE06": {"moments_and_shares": "Hirshfeld's and Voronoi's, in our DFT code", "by_charge": {"+2": {"nearest_atoms_Å": {"Ga": [2.61, 2.62, 2.62], "Al": [2.65], "P": [2.69, 2.7, 2.7, 2.72, 2.73, 2.73]}, "largest_move_of_a_host_atom_Å": 0.27, "the_cell's_moment_μB": 3, "moment_on_the_guest_μB": 1.58, "highest_filled_orbital": {"eV": 0.36, "percent_on_the_guest": 39}, "lowest_empty_orbital": {"eV": 1.73, "percent_on_the_guest": 25}}, "+1": {"nearest_atoms_Å": {"Ga": [2.56, 2.56, 2.63], "Al": [2.65], "P": [2.69, 2.7, 2.7, 2.72, 2.72, 2.78]}, "largest_move_of_a_host_atom_Å": 0.27, "the_cell's_moment_μB": 2, "moment_on_the_guest_μB": 1.09, "highest_filled_orbital": {"eV": 1.04, "percent_on_the_guest": 30}, "lowest_empty_orbital": {"eV": 1.94, "percent_on_the_guest": 24}}, "0": {"nearest_atoms_Å": {"Ga": [2.55, 2.57, 2.57], "Al": [2.63], "P": [2.69, 2.69, 2.73, 2.73, 2.75, 2.78]}, "largest_move_of_a_host_atom_Å": 0.23, "the_cell's_moment_μB": 1, "moment_on_the_guest_μB": 0.57, "highest_filled_orbital": {"eV": 1.28, "percent_on_the_guest": 33}, "lowest_empty_orbital": {"eV": 2.33, "percent_on_the_guest": 31}}, "-1": {"nearest_atoms_Å": {"Ga": [2.53, 2.53, 2.54], "Al": [2.62], "P": [2.72, 2.73, 2.74, 2.75, 2.75, 2.76]}, "largest_move_of_a_host_atom_Å": 0.2, "the_cell's_moment_μB": 0, "highest_filled_orbital": {"eV": 1.53, "percent_on_the_guest": 36}, "lowest_empty_orbital": {"eV": 2.76, "percent_on_the_guest": 9}}}}, "DD-RSH-CAM": {"moments_and_shares": "Hirshfeld's and Voronoi's, in our DFT code", "by_charge": {"+4": {"nearest_atoms_Å": {"P": [2.39, 2.39, 2.4, 2.4], "Ga": [2.91, 2.93, 2.94, 2.94], "Al": [2.92, 2.94]}, "largest_move_of_a_host_atom_Å": 0.22, "the_cell's_moment_μB": 1, "moment_on_the_guest_μB": 0.41, "highest_filled_orbital": {"eV": 0.54, "percent_on_the_guest": 28}, "lowest_empty_orbital": {"eV": 1.38, "percent_on_the_guest": 26}}, "+2": {"nearest_atoms_Å": {"Ga": [2.62, 2.63, 2.63], "Al": [2.64], "P": [2.69, 2.69, 2.69, 2.72, 2.72, 2.72]}, "largest_move_of_a_host_atom_Å": 0.28, "the_cell's_moment_μB": 3, "moment_on_the_guest_μB": 1.6, "highest_filled_orbital": {"eV": 0.32, "percent_on_the_guest": 39}, "lowest_empty_orbital": {"eV": 1.88, "percent_on_the_guest": 24}}, "+1": {"nearest_atoms_Å": {"Ga": [2.57, 2.57, 2.64], "Al": [2.65], "P": [2.69, 2.69, 2.7, 2.71, 2.71, 2.78]}, "largest_move_of_a_host_atom_Å": 0.28, "the_cell's_moment_μB": 2, "moment_on_the_guest_μB": 1.11, "highest_filled_orbital": {"eV": 1.07, "percent_on_the_guest": 30}, "lowest_empty_orbital": {"eV": 2.07, "percent_on_the_guest": 24}}, "0": {"nearest_atoms_Å": {"Ga": [2.56, 2.57, 2.57], "Al": [2.62], "P": [2.7, 2.7, 2.72, 2.72, 2.74, 2.77]}, "largest_move_of_a_host_atom_Å": 0.23, "the_cell's_moment_μB": 1, "moment_on_the_guest_μB": 0.59, "highest_filled_orbital": {"eV": 1.28, "percent_on_the_guest": 33}, "lowest_empty_orbital": {"eV": 2.46, "percent_on_the_guest": 32}}, "-1": {"nearest_atoms_Å": {"Ga": [2.55, 2.55, 2.55], "Al": [2.61], "P": [2.72, 2.72, 2.73, 2.74, 2.74, 2.74]}, "largest_move_of_a_host_atom_Å": 0.21, "the_cell's_moment_μB": 0, "highest_filled_orbital": {"eV": 1.53, "percent_on_the_guest": 36}, "lowest_empty_orbital": {"eV": 2.88, "percent_on_the_guest": 9}}}}}, "structure": {"host": {"relaxed_in": "r²SCAN", "relaxed_by": "our DFT code", "cell": {"a": 5.459}, "sites": [["Ga", "3c", 0, 0.5, 0.5], ["Al", "1a", 0, 0, 0], ["P", "4e", 0.25, 0.25, 0.25]], "starting_structure": "an ordered model of a disordered alloy, made by putting other elements into a structure from the Materials Project or the Crystallography Open Database and relaxing it with the learned potential PET-OMat"}, "defect_in_r²SCAN": {"supercell_vectors_Å": [[-5.459, -5.459, 5.459], [-5.459, 5.459, 5.459], [-5.459, 0.0, -10.919]], "the_16_nearest_atoms_from_the_guest_by_charge_Å": {"+4": [["P", 1.37, 1.39, -1.36], ["P", -1.37, 1.38, 1.37], ["P", 1.38, -1.37, 1.4], ["P", -1.4, -1.37, -1.38], ["Ga", 0.0, -2.9, 0.0], ["Ga", -0.02, 0.0, -2.92], ["Al", 2.93, -0.02, 0.0], ["Ga", 0.01, 0.0, 2.94], ["Al", -2.94, -0.02, 0.0], ["Ga", 0.0, 2.95, 0.0], ["P", 1.4, 4.11, 1.41], ["P", 4.12, 1.38, 1.4], ["P", -1.41, 1.39, -4.12], ["Ga", 2.62, -2.65, -2.64], ["P", -1.41, 4.11, -1.4], ["Ga", -2.63, -2.65, 2.64]], "+2": [["Ga", -1.46, -1.55, 1.47], ["Ga", 1.56, 1.46, 1.47], ["Ga", -1.49, 1.47, -1.55], ["Al", 1.51, -1.52, -1.53], ["P", 0.04, 2.7, -0.04], ["P", 0.06, -0.05, 2.71], ["P", -2.71, -0.05, -0.04], ["P", 2.75, -0.07, -0.04], ["P", 0.05, -2.75, -0.05], ["P", 0.02, -0.06, -2.75], ["Ga", -1.33, 1.33, 4.07], ["Ga", -1.32, 4.08, 1.32], ["Ga", -4.09, 1.33, 1.31], ["Al", -4.07, -1.43, -1.42], ["Al", 1.39, 4.1, -1.39], ["Al", 1.43, -1.43, 4.07]], "+1": [["Ga", 1.49, 1.49, 1.43], ["Ga", -1.42, 1.5, -1.49], ["Ga", -1.47, -1.54, 1.5], ["Al", 1.52, -1.52, -1.53], ["P", -2.7, -0.09, -0.02], ["P", 0.04, -2.72, -0.04], ["P", 0.04, -0.08, 2.72], ["P", 2.74, -0.09, -0.04], ["P", 0.03, -0.09, -2.74], ["P", 0.03, 2.8, -0.04], ["Ga", -4.06, 1.32, 1.3], ["Ga", -1.3, 1.31, 4.07], ["Ga", -1.34, 4.11, 1.34], ["Ga", 1.36, 1.31, -4.12], ["Al", -4.06, -1.44, -1.4], ["Ga", 4.13, 1.31, -1.35]], "0": [["Ga", -1.41, -1.54, 1.43], ["Ga", 1.51, 1.49, 1.4], ["Ga", -1.41, 1.5, -1.51], ["Al", 1.5, -1.52, -1.51], ["P", -2.71, -0.04, -0.06], ["P", 0.07, -0.04, 2.71], ["P", 0.05, -0.07, -2.75], ["P", 2.75, -0.08, -0.07], ["P", 0.08, -2.77, -0.09], ["P", 0.05, 2.79, -0.05], ["Ga", -1.29, 1.34, 4.04], ["Ga", -4.05, 1.34, 1.28], ["Al", -4.04, -1.41, -1.42], ["Ga", -1.32, 4.11, 1.3], ["Al", 1.42, -1.41, 4.05], ["Ga", 1.37, 1.32, -4.13]], "-1": [["Ga", 1.5, 1.41, 1.44], ["Ga", -1.45, 1.4, -1.51], ["Ga", -1.43, -1.49, 1.45], ["Al", 1.51, -1.5, -1.52], ["P", 0.04, 2.73, -0.04], ["P", 0.08, -2.75, -0.08], ["P", -2.75, -0.07, -0.04], ["P", 2.76, -0.11, -0.09], ["P", 0.05, -0.06, 2.76], ["P", 0.07, -0.1, -2.77], ["Ga", -1.31, 4.06, 1.31], ["Ga", -1.33, 1.3, 4.06], ["Ga", -4.07, 1.3, 1.31], ["Al", 1.39, 4.06, -1.39], ["Al", -4.05, -1.42, -1.42], ["Al", 1.41, -1.43, 4.06]]}}}, "notes": {"on all the methods": ["Charges from +5 to −1 were calculated, in a supercell of 48 atoms whose images lie 9.5 Å apart. There, at one mean-value k-point, away from Γ, VASP relaxed 194 defect structures with PBEsol, and then, with r²SCAN, the best at each charge that the defect held. A relaxation stops, often at its first step in the second functional, once it is predicted to gain under 4 meV more in the first or 8 meV in the second (16 after its first step), and that gain is counted. One that runs out of steps may have up to 50 meV left. The size correction (after Kumagai and Oba) uses a static permittivity of 10.9. Of the structures in PBEsol, 144 began from random places, at charges of +4, +3, +2, +1, 0 and −1. An earlier best structure at each such charge was also relaxed further in PBEsol, towards a tolerance of 0.2 meV. Where PBEsol left other forms near the best there, the lowest few were relaxed in r²SCAN too. Last, five in PBEsol began from the best structure of a nearby charge. That stage found no clearly lower state that is counted.", "Only its likeliest places and some random ones were calculated, so a lower one may have been missed.", "A guest that takes a host atom's site, and leaves that atom between the others, can count as this defect too, but the search often misses such forms. The values aren't compared with those of the two as separate defects, which may cost less.", "Only the nearest neighbours are listed, so longer bonds may be left out.", "Every value leaves out spin–orbit coupling, which in r²SCAN narrows the host's gap by 0.02 eV (1%). It is strong in the 5d shell of Ta, so any level or spin that involves that shell is less sure.", "The host was relaxed with its symmetry kept. On a coarser k-mesh that both codes took, VASP's gap with the supercell's PAW files differs from our DFT code's in HSE06 by +0.000 eV (+0.0%), and in DD-RSH-CAM by +0.007 eV (+0.3%).", "DD-RSH-CAM's share of exact exchange comes from the electronic permittivity in r²SCAN, and wasn't made self-consistent. Fitted to the screening in the random-phase approximation on r²SCAN's bands, its inverse range is 1.25 Å⁻¹.", "The search can still miss a lower structure. In 91 settled defects of a random sample, twelve further random starting structures at each charge that they held lowered the least energy at some Fermi level by over 0.1 eV in 11, in r²SCAN's first supercell. The median of those falls was 0.4 eV (17% of the gap), and the largest 1.9 eV. Counting unstable charges too, 27 of 424 states fell by over 0.1 eV. This record's search had one more round than was tested there, and how often that still misses a structure wasn't measured.", "To scale any error here, 0.1 eV is 4.4% of this crystal's gap in HSE06. The tests and other runs of ours that the methods' notes cite mostly used earlier builds of the programs."], "on r²SCAN": ["Aligned by the mean electrostatic potential, HSE06's valence-band top lies 0.26 eV below r²SCAN's, and its conduction-band bottom 0.14 eV above r²SCAN's, whose gap is 1.89 eV with the supercell's settings. Unless it is said below, a deep level stays put while those edges move, so its depth changes by that edge's shift.", "With r²SCAN, VASP also relaxed the states that are stable or nearly so in a larger supercell, of 96 atoms whose images lie 13.4 Å apart, and corrected them likewise. That changed their energies by −0.13 eV at +4, +0.19 eV at +3, +0.11 eV at +2, +0.17 eV at +1, +0.21 eV at 0 and +0.19 eV at −1. The results include those changes, while the structures and the relaxation that follows a capture are the first cell's. Any other charge takes the change of the nearest one that was repeated. Counting from the valence-band top, the first cell alone gave (+3/+2) at 0.02 eV; (+2/+1) at 0.93 eV; (+1/0) at 1.42 eV; (0/−1) at 2.00 eV. A still larger cell might move (+4/+2) and the formation energy by up to as much again, either way.", "The level (+4/+2) takes more than one electron at once, but there the charge +3 lies 0.07 eV higher, so near that a negative U isn't shown.", "At a charge of +2, with three unpaired electrons and 75% of the atoms' spin on one Ta, it has 3 Ga at 2.60 Å, 1 Al at 2.63 Å and 6 P at 2.70 to 2.75 Å. At a charge of +4, with one unpaired electron and 61% of the atoms' spin on one Ta, it has 4 P at 2.39 Å and 1 Ga at 2.90 Å. At a charge of +1, with two unpaired electrons and 76% of the atoms' spin on one Ta, it has 3 Ga at 2.55 to 2.61 Å, 1 Al at 2.63 Å and 6 P at 2.70 to 2.80 Å. At a charge of 0, with one unpaired electron and 73% of the atoms' spin on one Ta, it has 3 Ga at 2.54 Å, 1 Al at 2.61 Å and 6 P at 2.71 to 2.79 Å. At a charge of −1, it has 3 Ga at 2.52 Å, 1 Al at 2.61 Å and 6 P at 2.73 to 2.77 Å.", "These energies put the crystal 3 meV per atom above its competing phases of other formulas, which is within the functional's error, so it is taken as level with them, which narrows the chemical potentials' range or fixes them. From its element at 0 K, whatever else that would form, it costs 1.00 eV less.", "At a charge of +2 the defect can capture an electron from the conduction-band bottom, which frees 1.29 eV. The atoms then move, by 1.6 amu^½ Å in mass-weighted distance, and give 0.14 eV to phonons, so the emission peaks at 1.15 eV. Of that relaxation, 0.04 eV is the correction for the cell's size, mostly for the ions' polarisation beyond it. The motion and its forces are only those within the cell. By the forces that set off that motion, the phonons' mean energy is 29 meV, and so the Huang–Rhys factor is 4.9. That makes the band 0.15 eV wide at half its height in the cold, and 0.21 eV at 300 K. The two states' parabolas cross 2.3 eV up, which is the classical barrier to capture without light. Any error in HSE06's gap passes into these energies. Stiff modes rule the phonons' mean energy, so the Huang–Rhys factor is a lower bound. This isn't the light of a transition within Ta's own d or f shells, which wasn't calculated. In our tests of an earlier version of this method in GaN, emission peaks were 0.15 to 0.9 eV too low, or 4 to 26% of its gap.", "Where Ta has a partly filled d or f shell, its levels are less sure, since r²SCAN misplaces such a shell. That near the valence-band top, and at so high a charge, (+4/+2) may not lie in the gap at all, given the error of the correction for the cell's size.", "At a charge of +5, where it isn't stable, the last carriers may be the band's own, which only so small a cell holds near the defect. The size correction reaches 4.8 eV in the first supercell, so the energy at a charge of +5, +4 and +3 is less sure. The level (+4/+2) lies inside r²SCAN's own valence band, and would leave the gap if it moved with that edge to HSE06's.", "The chemical potentials rest on energies at 0 K in r²SCAN, by our DFT code, of the elements, the host and any competing phases, each relaxed within its symmetry and searched for lower magnetic states in small cells. Those phases were picked from lists of known and predicted crystals by earlier calculations and learned potentials' estimates, so one may have been missed. Unmeasured cells that seem to be only the host with a little of the guest weren't counted."], "on HSE06": ["Our DFT code then relaxed the perfect cell and seven of the defect's structures in HSE06, on the same lattice. The perfect cell's atoms hardly moved. The valence-band top and the gap of 2.29 eV are HSE06's by our DFT code for the crystal's own cell, whose atoms were relaxed likewise, but on a k-mesh and with its symmetry kept. That hardly changed the gap.", "At each structure's end our DFT code searched for a lower electronic state, with the net spin free. The atoms were held in that search, so it can miss a state that is lower only once they have moved. For the states that count it found none more than 0.03 eV lower.", "With r²SCAN, VASP also relaxed the states that are stable or nearly so in a larger supercell, of 96 atoms whose images lie 13.4 Å apart, and corrected them likewise. That changed their energies by −0.13 eV at +4, +0.19 eV at +3, +0.11 eV at +2, +0.17 eV at +1, +0.21 eV at 0 and +0.19 eV at −1. HSE06 wasn't run in that cell, and its energies at those charges are given the same changes. A still larger cell might move a level by up to as much again, either way. Any other charge takes the change of the nearest one that was repeated.", "As the Fermi level rises through the gap, the defect's charge goes from +2 to +1, then 0, then −1. (+2/+1) lies 1.04 eV above the valence-band top and 1.25 eV below the conduction-band bottom. (+1/0) lies 1.54 eV above the valence-band top and 0.75 eV below the conduction-band bottom. (0/−1) lies 2.05 eV above the valence-band top and 0.23 eV below the conduction-band bottom.", "Counting from the valence-band top, the study from r²SCAN's energies, in the same gap, has (+4/+2) at 0.01 eV; (+2/+1) at 0.99 eV; (+1/0) at 1.46 eV; (0/−1) at 1.99 eV.", "At a charge of +2, with three unpaired electrons and 53% of the atoms' spin on one Ta, it has 3 Ga at 2.62 Å, 1 Al at 2.65 Å and 6 P at 2.69 to 2.73 Å. At a charge of +1, with two unpaired electrons and 54% of the atoms' spin on one Ta, it has 3 Ga at 2.56 to 2.63 Å, 1 Al at 2.65 Å and 6 P at 2.69 to 2.78 Å. At a charge of 0, with one unpaired electron and 54% of the atoms' spin on one Ta, it has 3 Ga at 2.56 Å, 1 Al at 2.63 Å and 6 P at 2.69 to 2.78 Å. At a charge of −1, it has 3 Ga at 2.54 Å, 1 Al at 2.62 Å and 6 P at 2.72 to 2.76 Å.", "At a charge of +5 it can rearrange, but the best such structure that was found misses being stable by 0.40 eV where it comes nearest: it has 4 P at 2.37 Å.", "The defect's own relaxation in HSE06 gained 0.01 eV at +5, 0.01 eV at +4, 0.02 eV at +3, 0.02 eV at +2, 0.02 eV at +1, 0.01 eV at 0 and 0.01 eV at −1.", "At a charge of +2 the defect can capture an electron from the conduction-band bottom, which frees 1.25 eV. The atoms then move, by 1.6 amu^½ Å in mass-weighted distance, and give 0.16 eV to phonons, so the emission peaks at 1.09 eV. Of that relaxation, 0.04 eV is the correction for the cell's size, mostly for the ions' polarisation beyond it. The motion and its forces are only those within the cell. By the forces that set off that motion, the phonons' mean energy is 30 meV, and so the Huang–Rhys factor is 5.1. That makes the band 0.16 eV wide at half its height in the cold, and 0.22 eV at 300 K. The two states' parabolas cross 1.9 eV up, which is the classical barrier to capture without light. Any error in HSE06's gap passes into these energies. Stiff modes rule the phonons' mean energy, so the Huang–Rhys factor is a lower bound. This isn't the light of a transition within Ta's own d or f shells, which wasn't calculated. This hybrid's light, as it's calculated here, wasn't checked against measurement.", "Where Ta has a partly filled d or f shell, its levels are less sure, since its starting structures and spins come from semilocal functionals, and a hybrid too can misplace such a shell."], "on DD-RSH-CAM": ["Our DFT code then relaxed the perfect cell and seven of the defect's structures in DD-RSH-CAM, on the same lattice. The perfect cell's atoms moved by up to 0.01 Å, which gained 0.01 eV, and the defect's structures were given the same moves beforehand. The valence-band top and the gap of 2.38 eV are DD-RSH-CAM's by our DFT code for the crystal's own cell, whose atoms were relaxed likewise, but on a k-mesh and with its symmetry kept. That widened the gap by 0.01 eV. DD-RSH-CAM's share of exact exchange falls from 100% at short range to 11% at long range, which is the inverse of the crystal's electronic permittivity, and is half way between at 0.4 Å.", "At each structure's end our DFT code searched for a lower electronic state, with the net spin free. The atoms were held in that search, so it can miss a state that is lower only once they have moved. For the states that count it found none more than 0.03 eV lower.", "With r²SCAN, VASP also relaxed the states that are stable or nearly so in a larger supercell, of 96 atoms whose images lie 13.4 Å apart, and corrected them likewise. That changed their energies by −0.13 eV at +4, +0.19 eV at +3, +0.11 eV at +2, +0.17 eV at +1, +0.21 eV at 0 and +0.19 eV at −1. DD-RSH-CAM wasn't run in that cell, and its energies at those charges are given the same changes. A still larger cell might move a level by up to as much again, either way. Any other charge takes the change of the nearest one that was repeated.", "As the Fermi level rises through the gap, the defect's charge goes from +4 to +2, then +1, then 0, then −1. (+4/+2) lies 0.01 eV above the valence-band top and 2.36 eV below the conduction-band bottom. It takes more than one electron at once, but there the charge +3 lies 0.05 eV higher, so near that a negative U isn't shown. (+2/+1) lies 1.13 eV above the valence-band top and 1.25 eV below the conduction-band bottom. (+1/0) lies 1.60 eV above the valence-band top and 0.77 eV below the conduction-band bottom. (0/−1) lies 2.12 eV above the valence-band top and 0.25 eV below the conduction-band bottom.", "Counting from the valence-band top, the study from r²SCAN's energies, in HSE06's gap of 2.3 eV, has (+4/+2) at 0.01 eV; (+2/+1) at 0.99 eV; (+1/0) at 1.46 eV; (0/−1) at 1.99 eV. That puts (+4/+2) 2.28 eV, (+2/+1) 1.29 eV, (+1/0) 0.83 eV and (0/−1) 0.30 eV below HSE06's conduction-band bottom.", "At a charge of +4, with one unpaired electron and 41% of the atoms' spin on one Ta, it has 4 P at 2.39 Å and 1 Ga at 2.91 Å. At a charge of +2, with three unpaired electrons and 53% of the atoms' spin on one Ta, it has 3 Ga at 2.63 Å, 1 Al at 2.64 Å and 6 P at 2.69 to 2.72 Å. At a charge of +1, with two unpaired electrons and 56% of the atoms' spin on one Ta, it has 3 Ga at 2.57 to 2.64 Å, 1 Al at 2.65 Å and 6 P at 2.69 to 2.78 Å. At a charge of 0, with one unpaired electron and 56% of the atoms' spin on one Ta, it has 3 Ga at 2.57 Å, 1 Al at 2.62 Å and 6 P at 2.70 to 2.77 Å. At a charge of −1, it has 3 Ga at 2.55 Å, 1 Al at 2.61 Å and 6 P at 2.72 to 2.74 Å.", "The defect's own relaxation in DD-RSH-CAM gained 0.01 eV at +5, 0.01 eV at +4, 0.04 eV at +3, 0.04 eV at +2, 0.03 eV at +1, 0.03 eV at 0 and 0.03 eV at −1.", "At a charge of +2 the defect can capture an electron from the conduction-band bottom, which frees 1.25 eV. The atoms then move, by 1.6 amu^½ Å in mass-weighted distance, and give 0.15 eV to phonons, so the emission peaks at 1.10 eV. Of that relaxation, 0.04 eV is the correction for the cell's size, mostly for the ions' polarisation beyond it. The motion and its forces are only those within the cell. By the forces that set off that motion, the phonons' mean energy is 30 meV, and so the Huang–Rhys factor is 4.9. That makes the band 0.16 eV wide at half its height in the cold, and 0.22 eV at 300 K. The two states' parabolas cross 2.0 eV up, which is the classical barrier to capture without light. Any error in DD-RSH-CAM's gap passes into these energies. Stiff modes rule the phonons' mean energy, so the Huang–Rhys factor is a lower bound. This isn't the light of a transition within Ta's own d or f shells, which wasn't calculated. This hybrid's light, as it's calculated here, wasn't checked against measurement.", "Where Ta has a partly filled d or f shell, its levels are less sure, since its starting structures and spins come from semilocal functionals, and a hybrid too can misplace such a shell. That near the valence-band top, and at so high a charge, (+4/+2) may not lie in the gap at all, given the error of the correction for the cell's size."]}, "run_times": ["HSE06 single point, with a search for lower states, in our DFT code, 2 runs (48 to 49 atoms): 96 to 559 s each on 8 vCPUs (AMD EPYC, Intel Xeon).", "HSE06 relaxation, with a search for lower states, in our DFT code, 8 runs (48 to 49 atoms): 35 to 1,161 s each on 8 vCPUs (AMD EPYC, Intel Xeon).", "HSE06 band edges of the host in our DFT code (8 atoms): 6 s on 16 vCPUs (AMD EPYC).", "HSE06 relaxation of the host's own cell in our DFT code (8 atoms): 9 s on 8 vCPUs (AMD EPYC).", "HSE06 band edges of the host in our DFT code (8 atoms): 7 s on 8 vCPUs (AMD EPYC).", "DD-RSH-CAM single point, with a search for lower states, in our DFT code, 2 runs (48 to 49 atoms): 88 to 624 s each on 8 vCPUs (AMD EPYC, Intel Xeon).", "DD-RSH-CAM relaxation, with a search for lower states, in our DFT code, 8 runs (48 to 49 atoms): 55 to 1,041 s each on 8 vCPUs (AMD EPYC, Intel Xeon).", "DD-RSH-CAM band edges of the host in our DFT code (8 atoms): 7 s on 16 vCPUs (AMD EPYC).", "DD-RSH-CAM relaxation of the host's own cell in our DFT code (8 atoms): 35 s on 8 vCPUs (Intel Xeon).", "DD-RSH-CAM band edges of the host in our DFT code (8 atoms): 15 s on 8 vCPUs (AMD EPYC).", "HSE06 single point of a reference in our DFT code (1 atoms): 13 s on 8 vCPUs (AMD EPYC).", "r²SCAN single point, with a search for lower states, in our DFT code, 6 runs (48 to 49 atoms): 27 to 201 s each on 8 vCPUs (AMD EPYC, Intel Xeon).", "r²SCAN single point of a reference in our DFT code (1 atoms): 5 s on 8 vCPUs (Intel Xeon).", "G₀W₀ of the host in our DFT code (8 atoms): 8 s on 16 vCPUs (AMD EPYC).", "G₀W₀ of a doped supercell in our DFT code (49 atoms): 150 s on 16 vCPUs (Intel Xeon)."]}